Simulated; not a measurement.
{"formula": "Fe(SeO4)F", "space_group": "C2/c", "property": "effective masses", "method": {"name": "r²SCAN+U without spin–orbit coupling or phonons, as the bare bands' conductivity masses, averaged over each edge's carriers at 300 K", "program": "The DFT code and BoltzTraP2 26.3.1"}, "notes": ["A carrier's mass is the harmonic mean over directions.", "The distance to the next band is the least at one k-point, among the states within 0.1 eV of the edge.", "The moments are held in their order, which a real crystal may have lost at 300 K. Another order, even of nearly the same energy, can halve or double a heavy mass.", "These masses can depend strongly on the U, and with the same U two codes differed by a quarter in one of our tests. Real carriers in such a crystal may hop as small polarons, which are left out.", "The remaining notes are on the crystal's structure and ground state.", "In our tests on oxides, the gap in r²SCAN with a U missed measured ones by 0.5 eV on average, and was about as often too wide as too narrow.", "r²SCAN+U can choose the wrong magnetic order, or give one to a crystal that really has none."], "caution": "Some of these results are doubtful; see the notes after them.", "values": {"electron_mass_mₑ": 4.7, "electron_masses_by_direction_mₑ": {"at 19° from the normal to the bc plane": 3.3, "along b": 3.7, "at 19° from c": 15}, "electron_density_of_states_mass_mₑ": 4.1, "effective_density_of_conduction_states_at_300_K_per_cm3": 2.1e+20, "distance_to_the_next_conduction_band_of_its_spin_eV": 0.09, "hole_mass_mₑ": 3.2, "hole_masses_by_direction_mₑ": {"at 11° from the normal to the bc plane": 1.6, "along b": 4.1, "at 11° from c": 17}, "hole_density_of_states_mass_mₑ": 4.1, "effective_density_of_valence_states_at_300_K_per_cm3": 2.1e+20, "distance_to_the_next_valence_band_of_its_spin_eV": 0.06}, "structure": {"cell": {"a": 7.587, "b": 7.308, "c": 7.513, "beta": 120.13}, "sites": [["Fe", "4a", 0, 0, 0], ["Se", "4e", 0, 0.3881, 0.25], ["O", "8f", 0.0185, 0.2639, 0.4416], ["O", "8f", 0.1975, 0.4757, 0.8385], ["F", "4e", 0, 0.9303, 0.25]], "relaxed_in": "r²SCAN+U (U = 2.5 eV on Fe)", "starting_structure": "a calculated one, made by putting other elements into a structure from the Materials Project or the Crystallography Open Database and relaxing it with the learned potential PET-OMat"}, "ground_state": {"method": "r²SCAN+U", "program": "dft", "energy_above_hull_meV_per_atom": 0, "magnetic_order": "antiferromagnetic"}, "notes_on_the_results": {"notes": ["The magnetic cell is twice as large as the crystal's primitive cell. That folds the bands, so the next band can be the same one, brought from another wavevector."], "on_the_method": {"known_error": "We have no test on magnets or on bands as narrow as its electrons' and holes', whose masses depend strongly on the functional and the U, and whose real carriers often hop as small polarons."}}, "run_times": {"this_property": ["r²SCAN+U single point with band energies, 5 runs (28 atoms, 5×5×5 k-mesh, spin-polarised): from 28 s (bands at 52 k-points) to 69 s (bands at 320 k-points) on 16 vCPUs (AMD EPYC), summing to 4.8 min.", "BoltzTraP2, band interpolation and Boltzmann transport (28 atoms, 28 bands, 558 irreducible k-points): 12 s on 4 vCPUs (AMD EPYC).", "Together these used 78 vCPU-minutes."]}}